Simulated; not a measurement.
{"formula": "Mg3Pd7P2", "space_group": "Cmmm", "property": "relaxed structure and formation energy", "method": {"name": "r²SCAN", "program": "dft", "known_error": "On alloys and other crystals with few anions or none in our tests, it missed measured formation enthalpies by 0.05 eV per atom and volumes by 1.5% on average. Its competing phases and elements may have used any of our builds. Put on one zero, their energies agreed within 0.13 meV per atom in nine of ten, but about one magnetic run in fifty ended in another state."}, "notes": ["A learned potential took the relaxation's first steps, and DFT finished it. No distortion of lower symmetry was looked for, except any that an order of spins or orbitals brings, so the crystal may be unstable against one.", "The hull is built from a list of measured and predicted phases of these elements, in the same method. Most of those were relaxed by a learned potential and then loosely by DFT, which in a few left the potential's cell as it was.", "In our tests the cohesive energies of 22 transition metals missed by 0.4 eV per atom on average, and a compound carries its elements' errors in proportion.", "The states at the Fermi level are averaged over about 0.1 eV.", "A label such as Mg1 counts that element's sites, in the structure's order.", "The formation energy is relative to hcp Mg, fcc Pd (ferromagnetic in r²SCAN, unlike the real metal; the moments lower that metal by about 10 meV per Pd atom) and black P (measured enthalpies usually start from red P or else from white P, which lies higher).", "Our list of phases has no other structure of this formula, so none was compared."], "values": {"formation_energy_eV_per_atom": -0.593, "energy_above_hull_meV_per_atom": 73, "cohesive_energy_eV_per_atom": 3.98, "band_gap_eV": 0.0, "states_at_fermi_level_per_eV_per_atom": 0.35, "unenhanced_sommerfeld_coefficient_mJ_per_K2_per_mol_of_atoms": 0.83, "density_g_per_cm3": 7.47, "volume_Å3_per_atom": 16.29, "magnetic_order": "none", "dimensions_of_bonding": 3, "is_polar": false, "nearest_neighbours_Å": {"Pd–P": 2.23, "Mg–Pd": 2.76}, "neighbours": {"Mg1": "12 Pd (4 at 2.76, 4 at 2.83 and 4 at 2.85 Å) [cuboctahedron]", "Mg2": "10 Pd at 2.84 to 3.46 Å and 4 P at 3.17 Å", "Pd1": "4 Mg at 2.76 Å and 8 Pd (4 at 2.81 and 4 at 2.87 Å) [cuboctahedron]", "Pd2 and Pd3": "2 P at 2.31 to 2.34 Å (113 to 116° apart), 6 Pd at 2.76 to 2.87 Å and 4 Mg (2 at 2.83 to 2.85 and 2 at 3.41 to 3.46 Å)", "Pd4": "1 P at 2.23 Å, 2 Pd at 2.62 Å and 6 Mg (4 at 2.84 and 2 at 3.06 Å)", "P": "5 Pd (1 at 2.23, 2 at 2.31 and 2 at 2.34 Å) and 4 Mg at 3.17 Å"}, "shortest_distances_of_other_pairs_Å": {"Mg–Mg": 3.63}, "lowest_mixture_of_other_formulas": [{"formula": "Mg2Pd5P2", "space_group": "P4/mmm", "share_of_atoms": 0.6, "formation_energy_eV_per_atom": -0.674, "structure_is_by_analogy": true}, {"formula": "MgPd5P", "space_group": "P4/mmm", "share_of_atoms": 0.233, "formation_energy_eV_per_atom": -0.608, "structure_is_from": "the Materials Project"}, {"formula": "MgPd", "space_group": "Pm-3m", "share_of_atoms": 0.167, "formation_energy_eV_per_atom": -0.717, "structure_is_from": "the Materials Project"}], "energy_above_that_mixture_meV_per_atom": 73}, "structure": {"cell": {"a": 3.965, "b": 25.605, "c": 3.851}, "sites": [["Mg", "2a", 0, 0, 0], ["Mg", "4i", 0, 0.1906, 0], ["Pd", "2c", 0.5, 0, 0.5], ["Pd", "4i", 0, 0.42, 0], ["Pd", "4j", 0, 0.0809, 0.5], ["Pd", "4j", 0, 0.2834, 0.5], ["P", "4j", 0, 0.3704, 0.5]], "relaxed_in": "r²SCAN", "before_relaxation": {"source": "a calculated one from the Alexandria database", "space_group": "Cmmm", "cell": {"a": 4.034, "b": 25.778, "c": 3.856}, "sites": [["Mg", "2a", 0, 0, 0], ["Mg", "4i", 0, 0.1909, 0], ["Pd", "2c", 0.5, 0, 0.5], ["Pd", "4i", 0, 0.4204, 0], ["Pd", "4j", 0, 0.0816, 0.5], ["Pd", "4j", 0, 0.2834, 0.5], ["P", "4j", 0, 0.3705, 0.5]]}}, "notes_on_the_results": {"notes": ["Through its 4 P, Mg2 shares edges with 4 Mg, and corners with 4 Mg (Mg–P–Mg 121°). That count leaves out Pd.", "No lower state came from starting with parallel spins."]}, "run_times": {"relaxation_and_ground_state": ["The learned potential PET-MAD, first guess at the structure, which DFT may not use (12 atoms): 13 s on 4 vCPUs (AMD EPYC).", "r²SCAN single point, 5 runs (12 atoms): from 18 s (168 k-points, light settings) to 49 s (448 k-points) on 4 vCPUs (Intel Xeon), summing to 2.8 min.", "r²SCAN relaxation, 2 runs (12 atoms): 18 s (448 k-points, 4 steps) and 23 s (196 k-points, 6 steps) on 16 vCPUs (Intel Xeon).", "r²SCAN single point with band energies (12 atoms, 240 k-points, bands at 206 k-points): 11 s on 16 vCPUs (AMD EPYC).", "Together these used 26 vCPU-minutes."]}}